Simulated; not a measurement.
{"formula": "POCl3", "space_group": "Pnma", "property": "effective masses", "method": {"name": "r²SCAN+rVV10 without spin–orbit coupling or phonons, as the bare bands' conductivity masses, averaged over each edge's carriers at 300 K", "program": "The DFT code and BoltzTraP2 26.3.1"}, "notes": ["A carrier's mass is the harmonic mean over directions.", "The distance to the next band is the least at one k-point, among the states within 0.1 eV of the edge.", "The remaining notes are on the crystal's structure and ground state.", "A measured crystal that otherwise matches it is reported with a distortion to a lower symmetry, which the calculated one lacks.", "In a crystal of molecules, the gap in r²SCAN+rVV10 was typically 35 to 45% narrower than by G₀W₀ in our tests."], "caution": "Some of these results are doubtful; see the notes after them.", "values": {"electron_mass_mₑ": 1.6, "electron_masses_by_direction_mₑ": {"along b": 1.1, "along c": 1.7, "along a": 2.7}, "electron_density_of_states_mass_mₑ": 2.0, "effective_density_of_conduction_states_at_300_K_per_cm3": 7.3e+19, "conduction_bottom_at": "Γ", "distance_to_the_next_conduction_band_eV": 0.0, "hole_mass_mₑ": 4.1, "hole_masses_by_direction_mₑ": {"along b": 2.7, "along a": 3.5, "along c": 13}, "hole_density_of_states_mass_mₑ": 5.1, "effective_density_of_valence_states_at_300_K_per_cm3": 2.9e+20, "valence_top_at": "Γ", "distance_to_the_next_valence_band_eV": 0.0}, "structure": {"cell": {"a": 8.958, "b": 9.158, "c": 5.739}, "sites": [["P", "4c", 0.1883, 0.25, 0.1402], ["O", "4c", 0.3348, 0.25, 0.0281], ["Cl", "4c", 0.0188, 0.25, 0.9149], ["Cl", "8d", 0.1528, 0.077, 0.3437]], "relaxed_in": "r²SCAN+rVV10", "starting_structure": "a measured one from the Crystallography Open Database"}, "ground_state": {"method": "r²SCAN+rVV10", "program": "dft", "energy_above_hull_meV_per_atom": 0, "magnetic_order": "none"}, "notes_on_the_results": {"notes": ["The remaining notes are on the crystal's structure and ground state.", "The crystal's relaxation began in space group Pna2_1 with 20 atoms in the primitive cell, and ended within 0.03 Å of the higher symmetry of space group Pnma.", "Learned potentials relaxed some other structures of this formula and put them higher, and DFT didn't calculate them, so one may still be lower."], "on_the_method": {"known_error": "We have no test on crystals of molecules or on bands as narrow as its holes', whose masses depend strongly on the functional, and whose real carriers often hop as small polarons."}}, "run_times": {"this_property": ["r²SCAN+rVV10 single point with band energies, 5 runs (20 atoms, 24 k-points): from 10 s (bands at 35 k-points) to 27 s (bands at 320 k-points) on 16 vCPUs (AMD EPYC), summing to 1.7 min.", "r²SCAN+rVV10 single point with band energies (20 atoms, 24 k-points, bands at 1 k-point): 13 s on 4 vCPUs (AMD EPYC).", "BoltzTraP2, band interpolation and Boltzmann transport (20 atoms, 14 bands, 417 irreducible k-points): 5 s on 4 vCPUs (Intel Xeon).", "Together these used 28 vCPU-minutes."]}}